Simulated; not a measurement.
{"formula": "AgZn2GaS4", "space_group": "I-42m", "property": "electronic permittivity and Born charges", "method": {"name": "HSE06 perturbation theory, with the ions held, on the structure from r²SCAN", "program": "dft", "known_error": "In our tests of HSE06 on 19 crystals without moments, the electronic permittivity was typically 2% from the measured one, and at worst 35% too low."}, "notes": ["Those differ slightly, which adds to the error of any difference between the runs, and can by itself fail a check.", "The indices and the reflectance, at normal incidence, hold well below the gap and above the vibrations, and the polarisability is by Clausius and Mossotti's relation. A single permittivity is a mean over directions, and the single index and the reflectance follow from the mean electronic permittivity. The principal indices are listed lowest first, and the birefringence is their spread.", "Tensors have x along a and y in the plane of a and b, and a Born tensor is that of the atom at its site's listed position, with a row for each direction of the field.", "The structure's stability wasn't tested in HSE06.", "The remaining notes are on the crystal's structure and ground state.", "r²SCAN puts Cu's and Ag's filled d levels too high, so such a compound's gap is typically 0.6 to 1.1 eV too narrow, and can close."], "caution": "Some of these results are doubtful; see the notes after them.", "values": {"electronic_permittivity": 5.46, "refractive_index": 2.34, "principal_refractive_indices": [2.325, 2.343, 2.343], "birefringence": 0.017, "reflectance_below_the_gap": 0.161, "electronic_polarisability_Å3_per_formula_unit": 23.4, "electronic_permittivity_tensor": [[5.49, 0, 0], [0, 5.49, 0], [0, 0, 5.41]], "born_charges_e": [{"site": "Ag", "mean": 0.95, "tensor": [[1.01, 0, 0], [0, 1.01, 0], [0, 0, 0.83]]}, {"site": "Zn", "mean": 2.1, "tensor": [[2.14, 0.11, 0], [-0.11, 2.14, 0], [0, 0, 2.0]]}, {"site": "Ga", "mean": 2.7, "tensor": [[2.59, 0, 0], [0, 2.59, 0], [0, 0, 2.93]]}, {"site": "S", "mean": -1.96, "tensor": [[-1.97, 0.08, 0.36], [0.08, -1.97, 0.36], [0.28, 0.28, -1.94]]}]}, "structure": {"cell": {"a": 5.553, "c": 10.637}, "sites": [["Ag", "2a", 0, 0, 0], ["Zn", "4d", 0, 0.5, 0.25], ["Ga", "2b", 0, 0, 0.5], ["S", "8i", 0.2313, 0.2313, 0.3702]], "relaxed_in": "r²SCAN", "starting_structure": "a calculated one, made by putting other elements into a structure from the Materials Project or the Crystallography Open Database and relaxing it with the learned potential PET-OMat"}, "ground_state": {"method": "r²SCAN", "program": "dft", "energy_above_hull_meV_per_atom": 10, "magnetic_order": "none"}, "notes_on_the_results": {"notes": ["The field's k-mesh was a little too coarse. So HSE06's response is corrected by two thirds of the change that r²SCAN shows from that mesh to a converged one, since HSE06's electronic permittivity changed by about that share in our tests. Uncorrected, the mean electronic permittivity is 5.28."]}, "run_times": {"this_property": ["HSE06 single point (8 atoms, 32 k-points): 12 s on 16 vCPUs (AMD EPYC).", "HSE06 DFPT permittivity and Born charges with their ground state (8 atoms, 32 k-points): 5.1 min on 16 vCPUs (AMD EPYC).", "r²SCAN DFPT permittivity and Born charges with their ground state (8 atoms, 32 k-points): 58 s on 4 vCPUs (AMD EPYC).", "r²SCAN DFPT permittivity and Born charges with their ground state (8 atoms, 5×5×5 k-mesh, 5×5×5 k-mesh for the density and further k-points of its own for the field's response): 16 s on 16 vCPUs (AMD EPYC).", "Together these used 93 vCPU-minutes."]}}